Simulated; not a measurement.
{"title": "HF breaking the last Si–O back bond of (*O)SiF₃, on α-cristobalite SiO₂(101) with 4.9 single silanols per nm² (after 2 HF)", "sort": "cleavage of the last back bond", "process": "chemical etching, by neutral molecules or atoms in a vacuum, with no ions, light or solvent", "equation": "(*O)SiF₃ + HF(g) → *OH + SiF₄(g)", "notation": "A star marks an atom that is bound to the rest of the solid, a dot a dangling bond, and (g) one molecule or atom in the gas.", "surface": "α-cristobalite SiO₂(101) with 4.9 single silanols per nm². On the reacting Si atom, F took the place of OH. The surface had already been through (*O)₃SiF + HF(g) → (*O)₂SiF₂ + *OH. Then came (*O)₂SiF₂ + HF(g) → (*O)SiF₃ + *OH. Each earlier step gave the lowest such product that a search found, whatever its barrier.", "molecules": ["HF, hydrogen fluoride"], "series": [{"series": "A molecule breaks one of a surface atom's bonds (the proton's relay: none; the surface: α-cristobalite SiO₂(101) with 4.9 single silanols per nm²; the site: 1; the bond: to *O (a back bond); the atom's end groups: F₃; the atom's bonds to the solid: 1; the earlier steps: 2 × HF)", "what_changes": "the etchant", "here": "HF"}, {"series": "A molecule breaks one of a surface atom's bonds (the etchant: HF; the surface: α-cristobalite SiO₂(101) with 4.9 single silanols per nm²; the site: 1; the bond: to *O (a back bond); the atom's end groups: F₃; the atom's bonds to the solid: 1; the earlier steps: 2 × HF)", "what_changes": "the proton's relay", "here": "none"}, {"series": "A molecule breaks one of a surface atom's bonds (the etchant: HF; the proton's relay: none; the surface: α-cristobalite SiO₂(101) with 4.9 single silanols per nm²; the site: 1; the bond: to *O (a back bond); the atom's end groups: F₃; the atom's bonds to the solid: 1; the earlier steps: 2 × HF)", "what_changes": "the reacting element", "here": "Si"}, {"series": "A molecule breaks one of a surface atom's bonds (the etchant: HF; the proton's relay: none; the atom's end groups: F₃; the atom's bonds to the solid: 1; the earlier steps: 2 × HF; the kind of bond: one to the solid)", "what_changes": "the surface and its site", "here": "α-cristobalite SiO₂(101) with 4.9 single silanols per nm²; site 1; (*O)SiF₃; bond to *O (a back bond)"}, {"series": "A molecule breaks one of a surface atom's bonds (the etchant: HF; the proton's relay: none; the surface: α-cristobalite SiO₂(101) with 4.9 single silanols per nm²; the site: 1; the atom's end groups at first: F; the kind of bond: one to the solid; the earlier steps' gas: HF)", "what_changes": "the number of earlier steps on that atom", "here": "2, (*O)SiF₃, bond to *O (a back bond)"}, {"series": "A molecule breaks one of a surface atom's bonds (the etchant: HX; the proton's relay: none; the surface: α-cristobalite SiO₂(101) with 4.9 single silanols per nm²; the site: 1; the bond: to *O (a back bond); the atom's end groups: X₃; the atom's bonds to the solid: 1; the earlier steps: 2 × HX)", "what_changes": "the halogen X", "here": "F"}], "method": {"slab": "The slab was cut from the bulk crystal, with two sheets of tetrahedra. Its lowest layers are held at the bulk's places, and their cut bonds are capped with H. Its top was annealed with the learned potential PET-MAD-S 1.6, and r²SCAN+rVV10 then chose among several forms. For this record DFT relaxed all but the 40 held atoms of the slab's 115 (Si₃₂H₁₇O₆₃F₃), in a periodic cell of 12.86 by 12.86 Å at 99° (1.63 nm²) that is 25 Å high.", "dft": "Plane-wave PAW DFT, with a cutoff of 570 eV (around which the plane waves fade out), the Γ point alone, Gaussian smearing of 0.01 eV and a dipole correction. Each gas is one molecule in a box, at the same cutoff. Structures were converged on r²SCAN+rVV10's own forces, to 0.03 eV/Å unless a doubt says otherwise, by our optimiser, in which a learned potential only chooses the next point. Each energy is then a single point with a search for lower electronic states, magnetic ones included. The values in HSE06-D3(BJ), rev-vdW-DF2, RPBE and ωB97M-V are such single points on r²SCAN+rVV10's structures, and not those methods' own minima or saddles. RPBE has no dispersion term, so can put a state that dispersion binds, as it does a large adsorbed molecule, far too high.", "search": "Paths were searched with the potential PET-MAD (PET-MAD-S 1.6, learned from r²SCAN without spin), with D3(BJ) added. From 1 choice of reacting atoms it relaxed 179 poses with the bonds half made, tried to climb from 26 of them to saddles, and drove the bonds from 16 other starts, and found 39 paths, repeats included. 7 of the lowest paths were then tried in DFT. The record gives one that runs downhill from the gas if there is one, and otherwise the lowest, preferring those without side reactions. Each saddle has a negative curvature in DFT, and was followed down on both sides. A lower path, or another reaction altogether, may exist. Any barrier between the gas and the path's start wasn't searched for in DFT. Beside those counts, a second search from 40 new starts, with another learned potential, offered DFT two further paths. The lowest product was also sought by a second search, from new starts.", "clusters": "A value “on a cluster” is the slab's in ωB97M-V, plus the named method's less ωB97M-V's on H4F4OSi2, which is cut from each structure around the reacting atoms, with H on its 3 cut bonds. A gas is its own cluster. Those runs are the DFT code's, all-electron and scalar-relativistic, with the functionals in x2c-TZVPPall with added diffuse functions, and with no counterpoise correction. CCSD(T) is on restricted Hartree–Fock orbitals, with a frozen core and frozen natural orbitals, in x2c-TZVPPall, and MP2 adds the step to x2c-QZVPPall with diffuse functions, without extrapolating. Whatever the cluster leaves out, such as most of a molecule's binding by dispersion, stays the hybrid's. As a test of the cut, the change from r²SCAN+rVV10 to ωB97M-V in the barrier differs by 0.09 eV between cluster and slab, or 7% of that value. The lowest product has a cluster of its own, around its reacting atoms and any other changed bonds, which is cut from the surface before the step too. No test of that cut is given.", "zero_point_terms": "They are harmonic, from the vibrations of 8 atoms at and around the reacting bonds, with all the others held.", "warnings": "The optimiser's points go through the program's interface for dynamics, which can warn of a trajectory's energy whenever the search jumps to an unrelated structure. A real change of electronic state at a given structure shows against its single point, and is then listed as a doubt."}, "known_errors": ["Where 17 saddles from the same search were set against experiments, mostly for small molecules on silicon and metals, r²SCAN+rVV10's energy from the gas was off by 0.38 eV on average (70% of their mean size), and too low in 16. Against seven measured activation energies of eliminations from silanes, halodisilanes and germanes in the gas, r²SCAN+rVV10 with zero-point terms was off by 0.18 eV on average (8%), and missed our mark on the changes between like reactions (0.28 eV off, or about 100% of their mean size). On those molecules ωB97M-V (7%) and CCSD(T) (5%) met our marks. The highest step of one atom's removal didn't predict the measured activation energies of eight whole etches of Si and SiO₂, and missed our mark. Three of those, all by halogens or their atoms, had a stage for which no path to a stable product was found, and the other five were off by 0.8 eV on average (about 80%).", "In a random 44 steps with a whole barrier, a harder search from another seed moved that by a mean 0.04 eV (3%), and lowered no highest saddle by over 0.05 eV, but in two it found only a barrier 0.3 or 0.5 eV (5 or 48%) higher. Of eight with a partial or stray path, it lowered one by 1.05 eV (75% of those barriers' mean). Of 11 with no barrier, it gave a saddle in one. ", "Energies are electronic ones, extrapolated to no smearing, with no zero-point, thermal or entropy terms and no spin–orbit coupling. They hold for this slab and coverage, and the slab's size wasn't varied for this case.", "A surface that earlier steps prepared may not be in its lowest form. "], "reacting_bonds": {"mechanism_searched": "The reacting Si atom gains F, and the O atom from which it parts gains H.", "site_and_mechanism": "directly", "bonds_to_form": ["Si81–F116", "O85–H117"], "bonds_to_break": ["F116–H117", "Si81–O85"]}, "outcome": "Two saddles were found on the path.", "values": [{"quantity": "barrier", "definition": "The energy of saddle 1 less that of the adsorbed complex. It's the path's largest rise from a minimum to a later saddle. The path itself starts 0.23 eV above the latter, and no barrier between those two was calculated.", "eV": {"r²SCAN+rVV10": 1.3, "CCSD(T) on a cluster": 1.44, "HSE06-D3(BJ)": 1.41, "rev-vdW-DF2": 1.35, "RPBE": 1.48, "ωB97M-V": 1.33}, "agreement": "The slab's 4 methods with dispersion span 0.11 eV, or 8% of r²SCAN+rVV10's value.", "zero_point_term_to_add_eV": {"r²SCAN+rVV10": -0.09}}, {"quantity": "saddle's energy from the gas", "definition": "The energy of saddle 1 less that of the reactants apart. It's negative where the saddle lies below the gas's level.", "eV": {"r²SCAN+rVV10": 0.56, "CCSD(T) on a cluster": 0.84, "HSE06-D3(BJ)": 0.76, "rev-vdW-DF2": 0.66, "RPBE": 1.11, "ωB97M-V": 0.71}, "agreement": "The slab's 4 methods with dispersion agree on the sign, and span 0.20 eV, or 36% of r²SCAN+rVV10's value. RPBE, without dispersion, has the same sign as r²SCAN+rVV10.", "zero_point_term_to_add_eV": {"r²SCAN+rVV10": -0.01}}, {"quantity": "reverse barrier", "definition": "The energy of saddle 1 less that of the path's end. It's the largest such rise on the way back from the path's end.", "eV": {"r²SCAN+rVV10": 1.0, "CCSD(T) on a cluster": 1.17, "HSE06-D3(BJ)": 1.07, "rev-vdW-DF2": 1.01, "RPBE": 1.34, "ωB97M-V": 1.08}, "agreement": "The slab's 4 methods with dispersion span 0.08 eV, or 8% of r²SCAN+rVV10's value.", "zero_point_term_to_add_eV": {"r²SCAN+rVV10": -0.11}}, {"quantity": "adsorption energy", "definition": "The energy of the adsorbed complex less that of the reactants apart. It's negative where the gas binds, before it reacts. Only places near the reacting sites were searched.", "eV": {"r²SCAN+rVV10": -0.74, "CCSD(T) on a cluster": -0.6, "HSE06-D3(BJ)": -0.64, "rev-vdW-DF2": -0.69, "RPBE": -0.38, "ωB97M-V": -0.62}, "agreement": "The slab's 4 methods with dispersion agree on the sign, and span 0.12 eV, or 16% of r²SCAN+rVV10's value. RPBE, without dispersion, has the same sign as r²SCAN+rVV10.", "zero_point_term_to_add_eV": {"r²SCAN+rVV10": 0.09}}, {"quantity": "reaction energy", "definition": "The energy of the products apart less that of the reactants apart. It's negative where the step releases energy. The surface after was relaxed from this path's end, and may not be in its lowest form.", "eV": {"r²SCAN+rVV10": -0.12, "CCSD(T) on a cluster": -0.05, "HSE06-D3(BJ)": -0.04, "rev-vdW-DF2": -0.16, "RPBE": -0.47, "ωB97M-V": -0.06}, "agreement": "The slab's 4 methods with dispersion agree on the sign, and span 0.12 eV, or 100% of r²SCAN+rVV10's value. RPBE, without dispersion, has the same sign as r²SCAN+rVV10.", "zero_point_term_to_add_eV": {"r²SCAN+rVV10": 0.08}}, {"quantity": "reaction energy to the lowest product found", "definition": "The same equation's energy, to the lowest product of a separate search over sites and conformers, which a learned potential proposed and DFT relaxed. No path to that product was calculated. This case's series take this value. Its route or site: directly. In it O85 is bonded to H117 and Si61; H117 is bonded to O85.", "eV": {"r²SCAN+rVV10": -0.2, "CCSD(T) on a cluster": -0.12, "HSE06-D3(BJ)": -0.11, "rev-vdW-DF2": -0.22, "RPBE": -0.52, "ωB97M-V": -0.13}, "agreement": "The slab's 4 methods with dispersion agree on the sign, and span 0.11 eV, or 55% of r²SCAN+rVV10's value. RPBE, without dispersion, has the same sign as r²SCAN+rVV10."}, {"quantity": "reaction energy before anything leaves", "definition": "The energy of the path's end less that of the reactants apart.", "eV": {"r²SCAN+rVV10": -0.44, "CCSD(T) on a cluster": -0.33, "HSE06-D3(BJ)": -0.31, "rev-vdW-DF2": -0.34, "RPBE": -0.23, "ωB97M-V": -0.37}, "agreement": "The slab's 4 methods with dispersion agree on the sign, and span 0.13 eV, or 30% of r²SCAN+rVV10's value. RPBE, without dispersion, has the same sign as r²SCAN+rVV10.", "zero_point_term_to_add_eV": {"r²SCAN+rVV10": 0.1}}, {"quantity": "desorption energy of what leaves", "definition": "The energy of the products apart less that of the path's end. It includes the surface's relaxation afterwards, and no barrier to it was searched for.", "eV": {"r²SCAN+rVV10": 0.32, "CCSD(T) on a cluster": 0.27, "HSE06-D3(BJ)": 0.27, "rev-vdW-DF2": 0.19, "RPBE": -0.24, "ωB97M-V": 0.31}, "agreement": "The slab's 4 methods with dispersion agree on the sign, and span 0.13 eV, or 41% of r²SCAN+rVV10's value. RPBE, without dispersion, has the opposite sign to r²SCAN+rVV10.", "zero_point_term_to_add_eV": {"r²SCAN+rVV10": -0.02}}], "rate_constants": {"about": "log₁₀ of rates in s⁻¹ over one saddle at one site, by harmonic transition-state theory. Each takes its method's energies, and r²SCAN+rVV10's quantum vibrations of the atoms that the zero-point terms cover, with those under 50 cm⁻¹ raised to that. The spread is that of the methods with dispersion. It isn't the whole error, since tunnelling, other paths, anharmonic motion and the other atoms' entropy are left out. None is given where a barrier is too low for the theory, or from a molecule that the method binds by under 3kT. They haven't been checked against measurements, and aren't rates of growth or etching.", "tables": [{"of": "From the gas over saddle 1. It's for a free site and an ideal gas at 1 Torr, and holds while adsorbed molecules mostly desorb again. None is given where they would mostly fill the site.", "rates": [{"celsius": 25, "log10_per_second": {"r²SCAN+rVV10": null, "CCSD(T) on a cluster": -11.6, "HSE06-D3(BJ)": -10.2, "rev-vdW-DF2": null, "RPBE": -16.0, "ωB97M-V": -9.3}}, {"celsius": 250, "log10_per_second": {"r²SCAN+rVV10": -3.1, "CCSD(T) on a cluster": -5.8, "HSE06-D3(BJ)": -5.0, "rev-vdW-DF2": -4.0, "RPBE": -8.3, "ωB97M-V": -4.5}, "spread_in_decades": 2.7}, {"celsius": 600, "log10_per_second": {"r²SCAN+rVV10": -1.0, "CCSD(T) on a cluster": -2.6, "HSE06-D3(BJ)": -2.1, "rev-vdW-DF2": -1.5, "RPBE": -4.1, "ωB97M-V": -1.8}, "spread_in_decades": 1.6}]}, {"of": "From the adsorbed complex over saddle 1. The molecule can desorb instead, so this doesn't rank gases by how readily they react.", "rates": [{"celsius": 25, "log10_per_second": {"r²SCAN+rVV10": -8.2, "CCSD(T) on a cluster": -10.6, "HSE06-D3(BJ)": -10.0, "rev-vdW-DF2": -9.1, "RPBE": -11.3, "ωB97M-V": -8.7}, "spread_in_decades": 2.4}, {"celsius": 250, "log10_per_second": {"r²SCAN+rVV10": 0.6, "CCSD(T) on a cluster": -0.8, "HSE06-D3(BJ)": -0.4, "rev-vdW-DF2": 0.1, "RPBE": -1.1, "ωB97M-V": 0.3}, "spread_in_decades": 1.4}, {"celsius": 600, "log10_per_second": {"r²SCAN+rVV10": 5.3, "CCSD(T) on a cluster": 4.5, "HSE06-D3(BJ)": 4.7, "rev-vdW-DF2": 5.0, "RPBE": 4.3, "ωB97M-V": 5.1}, "spread_in_decades": 0.8}]}, {"of": "Backwards from the path's end over saddle 1. The molecule can desorb instead, so this doesn't rank gases by how readily they react.", "rates": [{"celsius": 25, "log10_per_second": {"r²SCAN+rVV10": -3.1, "CCSD(T) on a cluster": -6.0, "HSE06-D3(BJ)": -4.3, "rev-vdW-DF2": -3.2, "RPBE": null, "ωB97M-V": -4.4}, "spread_in_decades": 2.9}, {"celsius": 250, "log10_per_second": {"r²SCAN+rVV10": 3.4, "CCSD(T) on a cluster": 1.7, "HSE06-D3(BJ)": 2.7, "rev-vdW-DF2": 3.3, "RPBE": null, "ωB97M-V": 2.6}, "spread_in_decades": 1.7}, {"celsius": 600, "log10_per_second": {"r²SCAN+rVV10": 6.8, "CCSD(T) on a cluster": 5.8, "HSE06-D3(BJ)": 6.4, "rev-vdW-DF2": null, "RPBE": null, "ωB97M-V": 6.3}}]}]}, "states": {"about": "All of these are r²SCAN+rVV10's, unless a key names another method. An atom's number is its place in the cell, and a bonded neighbour is any atom within about 1.3 times the sum of the covalent radii, which at a saddle can be a mere contact. Energies count from the surface before the step, with any arriving gas far away. An imaginary wavenumber is from DFT's curvature along a direction that the optimiser's model gave, so its size is a lower limit. Stiff vibrations are the harmonic ones above 1300 cm⁻¹, of the atoms around the reacting bonds alone. A slab's gap and edges are those of the whole thin slab at its k-points, surface states and underside included, so they aren't the material's own. Where a molecule has no bound empty level, its LUMO is a state of its box. The dipole is the whole cell's, and is positive where its positive end is on top.", "in_order": [{"state": "the surface before the step", "is": "a minimum", "lengths_Å": {"Si81–O85": 1.59}, "bonded_neighbours_Å": {"Si81": "F111 1.56, F114 1.57, F112 1.57, O85 1.59", "O85": "Si81 1.59, Si61 1.62"}, "bader_charges_e": {"Si81": 3.39, "O85": -1.68}, "gap_eV": {"r²SCAN+rVV10": 6.65, "HSE06-D3(BJ)": 7.75}, "band_edges_from_the_vacuum_eV": {"r²SCAN+rVV10": {"highest_filled": -8.25, "lowest_empty": -1.6}, "HSE06-D3(BJ)": {"highest_filled": -9.18, "lowest_empty": -1.42}}, "dipole_e_Å": -0.15, "angles_deg": {"Si81–O85–Si61": 147}}, {"state": "the arriving gas", "is": "a molecule of HF", "lengths_Å": {"F116–H117": 0.92}, "stiff_vibrations_per_cm": [4095], "bonded_neighbours_Å": {"F116": "H117 0.92", "H117": "F116 0.92"}, "bader_charges_e": {"F116": -0.72, "H117": 0.72}, "homo_lumo_gap_eV": {"r²SCAN+rVV10": 9.73, "HSE06-D3(BJ)": 10.74}}, {"state": "the adsorbed complex", "is": "a minimum off the path, the lowest that was found with the gas whole, which may lie at another site", "energy_eV": -0.74, "lengths_Å": {"F116–H117": 0.98, "H117–O78": 1.48, "F116–H102": 1.86}, "stiff_vibrations_per_cm": [2851], "bonded_neighbours_Å": {"O78": "H115 0.98, Si54 1.65", "H102": "O98 0.97", "F116": "H117 0.98", "H117": "F116 0.98"}, "bader_charges_e": {"O78": -1.46, "H102": 0.65, "F116": -0.78, "H117": 0.73, "sum over the atoms from the gas": -0.04}, "gap_eV": {"r²SCAN+rVV10": 6.73, "HSE06-D3(BJ)": 7.86}, "dipole_e_Å": -0.33}, {"state": "the path's start", "is": "a minimum", "energy_eV": -0.51, "lengths_Å": {"Si81–F116": 3.24, "O85–H117": 3.2, "F116–H117": 0.97, "Si81–O85": 1.6}}, {"state": "saddle 1", "is": "a saddle", "energy_eV": 0.56, "lengths_Å": {"Si81–F116": 1.89, "O85–H117": 1.22, "F116–H117": 1.19, "Si81–O85": 1.72}, "angles_deg": {"H117–F116–Si81": 77, "O85–Si81–F116": 73, "F116–H117–O85": 127, "Si81–O85–H117": 83}, "imaginary_wavenumber_per_cm": 961, "stiff_vibrations_per_cm": [1794], "bonded_neighbours_Å": {"Si81": "F112 1.57, F114 1.57, F111 1.62, F116 1.89, O85 1.72", "O85": "H117 1.22, Si61 1.66, Si81 1.72", "F116": "H117 1.19, Si81 1.89", "H117": "F116 1.19, O85 1.22"}, "bader_charges_e": {"Si81": 3.39, "O85": -1.6, "F116": -0.79, "H117": 0.69}, "gap_eV": {"r²SCAN+rVV10": 6.61, "HSE06-D3(BJ)": 7.75}, "dipole_e_Å": -0.34}, {"state": "intermediate 1", "is": "a minimum", "energy_eV": -0.25, "lengths_Å": {"Si81–F116": 1.66, "O85–H117": 1.01, "F116–H117": 2.16, "Si81–O85": 1.81}}, {"state": "saddle 2", "is": "a saddle", "energy_eV": -0.21, "lengths_Å": {"Si81–F116": 1.64, "O85–H117": 1.01, "F116–H117": 2.14, "Si81–O85": 1.88}, "angles_deg": {"H117–F116–Si81": 79, "O85–Si81–F116": 82, "F116–H117–O85": 86, "Si81–O85–H117": 112}, "imaginary_wavenumber_per_cm": 55, "stiff_vibrations_per_cm": [1363, 2972], "bonded_neighbours_Å": {"Si81": "F112 1.58, F114 1.60, F111 1.64, F116 1.64, O85 1.88", "O85": "H117 1.01, Si61 1.68, Si81 1.88", "F116": "Si81 1.64", "H117": "O85 1.01"}, "bader_charges_e": {"Si81": 3.4, "O85": -1.53, "F116": -0.86, "H117": 0.67}, "gap_eV": {"r²SCAN+rVV10": 6.59, "HSE06-D3(BJ)": 7.75}, "dipole_e_Å": -0.58}, {"state": "the path's end", "is": "a minimum", "energy_eV": -0.44, "lengths_Å": {"Si81–F116": 1.57, "O85–H117": 0.97, "F116–H117": 2.64, "Si81–O85": 2.64}, "stiff_vibrations_per_cm": [3540], "bonded_neighbours_Å": {"Si81": "F112 1.56, F116 1.57, F114 1.57, F111 1.57", "O85": "H117 0.97, Si61 1.62", "F116": "Si81 1.57", "H117": "O85 0.97"}, "bader_charges_e": {"Si81": 3.4, "O85": -1.47, "F116": -0.86, "H117": 0.64}, "gap_eV": {"r²SCAN+rVV10": 6.56, "HSE06-D3(BJ)": 7.64}, "dipole_e_Å": -0.18}, {"state": "the surface after the step", "is": "a minimum", "lengths_Å": {"O85–H117": 0.98}, "stiff_vibrations_per_cm": [3521], "bonded_neighbours_Å": {"O85": "H117 0.98, Si61 1.62", "H117": "O85 0.98"}, "bader_charges_e": {"O85": -1.47, "H117": 0.64}, "gap_eV": {"r²SCAN+rVV10": 6.63, "HSE06-D3(BJ)": 7.71}, "band_edges_from_the_vacuum_eV": {"r²SCAN+rVV10": {"highest_filled": -8.05, "lowest_empty": -1.42}, "HSE06-D3(BJ)": {"highest_filled": -8.97, "lowest_empty": -1.26}}, "dipole_e_Å": -0.03}, {"state": "the leaving gas", "is": "a molecule of SiF₄", "lengths_Å": {"Si81–F116": 1.56}, "bonded_neighbours_Å": {"Si81": "F114 1.56, F116 1.56, F112 1.56, F111 1.56", "F116": "Si81 1.56"}, "bader_charges_e": {"Si81": 3.4, "F116": -0.85}, "homo_lumo_gap_eV": {"r²SCAN+rVV10": 10.51, "HSE06-D3(BJ)": 11.53}}]}, "structures": {"about": "Positions in Å of the reacting groups and the atoms that hold them, with the vacuum along +z. The minima and saddles are r²SCAN+rVV10's. The slab is periodic in its plane, so two bonded atoms may be printed a cell apart.", "the path's start": "Si61 7.46 14.16 11.83; Si81 6.27 13.56 14.50; O85 6.45 13.46 12.92; F111 7.00 14.86 15.04; F112 6.88 12.32 15.23; F114 4.77 13.71 14.91; F116 4.22 11.11 13.99; H117 4.57 10.88 13.11", "saddle 1": "Si61 7.45 14.22 11.84; Si81 6.05 13.70 14.63; O85 6.42 13.54 12.96; F111 6.63 15.21 14.75; F112 7.02 13.00 15.65; F114 4.59 14.00 15.13; F116 5.44 12.00 14.10; H117 5.92 12.44 13.10", "saddle 2": "Si61 7.44 14.16 11.82; Si81 6.07 13.35 14.66; O85 6.36 13.34 12.81; F111 6.72 14.85 14.53; F112 7.30 12.55 15.23; F114 5.08 13.83 15.82; F116 5.06 12.11 14.27; H117 5.92 12.56 12.36", "the path's end": "Si61 7.42 14.10 11.87; Si81 5.94 13.63 15.47; O85 6.42 13.34 12.89; F111 5.76 15.07 14.86; F112 7.41 13.14 15.41; F114 5.58 13.80 16.99; F116 4.90 12.59 14.92; H117 6.04 12.50 12.55"}, "run_times": ["r²SCAN+rVV10 relaxation, with the learned potential PET-MAD choosing the steps, 19 runs (111 to 117 atoms): 30 to 234 s each on 16 vCPUs (AMD EPYC).", "r²SCAN+rVV10 single point, with a search for lower electronic states, 24 runs (111 to 117 atoms): 39 to 188 s each on 16 vCPUs (AMD EPYC, Intel Xeon).", "search for the lowest product with the learned potential PET-MAD and D3(BJ), 3 runs (113 to 117 atoms): 299 to 879 s each on 16 vCPUs (AMD EPYC, Intel Xeon).", "r²SCAN+rVV10 relaxation of a molecule in the DFT code, with the learned potential PET-MAD choosing the steps, 3 runs (2 to 5 atoms): 11 to 25 s each on 8 vCPUs (AMD EPYC).", "r²SCAN+rVV10 single point of a molecule in the DFT code, with a search for lower electronic states, 3 runs (2 to 5 atoms): 17 to 38 s each on 8 vCPUs (AMD EPYC, Intel Xeon).", "relaxations with the learned potential PET-MAD and D3(BJ) (115 atoms): 588 s on 8 vCPUs (AMD EPYC).", "search for the step's paths with the learned potential PET-MAD and D3(BJ) (117 atoms): 3,364 s on 16 vCPUs (AMD EPYC).", "starts for a second search with the learned potential PET-MAD and D3(BJ) (117 atoms): 273 s on 8 vCPUs (Intel Xeon).", "searches for saddles and their ends with a learned potential, and not DFT (117 atoms): 49 s on one shared H100.", "single points on a second search's paths with the learned potential PET-MAD and D3(BJ) (117 atoms): 221 s on 4 vCPUs (Intel Xeon).", "r²SCAN+rVV10 search for saddles and their ends in the DFT code, with the learned potential PET-MAD choosing the steps (117 atoms): 2,015 s on 16 vCPUs (AMD EPYC).", "first guesses at the step's saddles with the learned potential PET-MAD and D3(BJ) (117 atoms): 389 s on 16 vCPUs (Intel Xeon).", "relaxations with a learned potential, and not DFT (112 atoms): 24 s on one shared H100.", "checks of the proposed structures with the learned potential PET-MAD and D3(BJ) (117 atoms): 47 s on 8 vCPUs (AMD EPYC).", "rev-vdW-DF2 single point, with a search for lower electronic states, 2 runs (112 to 115 atoms): 33 to 42 s each on 16 vCPUs (AMD EPYC).", "RPBE single point, with a search for lower electronic states, 2 runs (112 to 115 atoms): 22 to 24 s each on 16 vCPUs (AMD EPYC).", "HSE06-D3(BJ) single point, with a search for lower electronic states, 2 runs (112 to 115 atoms): 13 to 15 s each on one H200.", "ωB97M-V single point, with a search for lower electronic states, 2 runs (112 to 115 atoms): 24 to 27 s each on one H200.", "rev-vdW-DF2 single point of a molecule in the DFT code, with a search for lower electronic states, 2 runs (2 to 5 atoms): 9 to 17 s each on 8 vCPUs (AMD EPYC).", "RPBE single point of a molecule in the DFT code, with a search for lower electronic states, 2 runs (2 to 5 atoms): 6 to 10 s each on 8 vCPUs (AMD EPYC).", "HSE06-D3(BJ) single point of a molecule in the DFT code, with a search for lower electronic states, 2 runs (2 to 5 atoms): 12 to 16 s each on 8 vCPUs (AMD EPYC).", "ωB97M-V single point of a molecule in the DFT code, with a search for lower electronic states, 2 runs (2 to 5 atoms): 30 to 40 s each on 8 vCPUs (AMD EPYC).", "rev-vdW-DF2 single points on 5 structures in the DFT code, with a search for lower electronic states (117 atoms): 175 s on 16 vCPUs (AMD EPYC).", "RPBE single points on 5 structures in the DFT code, with a search for lower electronic states (117 atoms): 114 s on 16 vCPUs (AMD EPYC).", "HSE06-D3(BJ) single points on 5 structures in the DFT code, with a search for lower electronic states (117 atoms): 70 s on one H100.", "ωB97M-V single points on 5 structures in the DFT code, with a search for lower electronic states (117 atoms): 137 s on one H200.", "r²SCAN+rVV10 force constants by finite differences in the DFT code, 6 runs (112 to 117 atoms): 160 to 427 s each on 16 vCPUs (AMD EPYC).", "r²SCAN+rVV10 force constants by finite differences in the DFT code, 2 runs (2 to 5 atoms): 25 to 86 s each on 8 vCPUs (AMD EPYC).", "single points of a molecule or a capped cluster in HSE06-D3(BJ), ωB97M-V, r²SCAN+rVV10, in a triple-zeta basis, in the DFT code, 9 runs (2 to 11 atoms): 3 to 8 s each on 8 vCPUs (AMD EPYC, AMD EPYC 9755).", "CCSD(T) of a molecule or a capped cluster in a triple-zeta basis, with MP2 in a quadruple-zeta one, in the DFT code, 5 runs (9 to 11 atoms): 19 to 29 s each on 16 vCPUs (AMD EPYC).", "CCSD(T) of a molecule or a capped cluster in a triple-zeta basis, with MP2 in a quadruple-zeta one, in the DFT code, 4 runs (2 to 6 atoms): 4 to 11 s each on 8 vCPUs (AMD EPYC, AMD EPYC 9755)."]}